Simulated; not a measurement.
{"title": "Os dissolved in Zr", "series": ["Guests in Zr, on the host's site", "Os in elemental metals, on the host's site"], "method": "Plane-wave PAW DFT in our DFT code, in a neutral periodic cell of the ideal crystal, of fixed size, at 0 K, with no zero-point energy or spin–orbit coupling. The learned potential PET-MAD-S 1.6 proposed starting structures, and gives none of the values. r²SCAN relaxed them with quicker settings: a 2×2×2 k-mesh, a smearing of 0.2 eV, coarser grids, larger cores for a host's late metals, and plane waves that fade out around 390 eV. r²SCAN's energies are single points at those structures, on a 5×5×4 mesh (interpolated from a coarser one) with that cutoff at 570 eV and a search for lower electronic and magnetic states, and are extrapolated from a smearing of 0.1 eV to none. PBEsol, RPBE and optB86b-vdW gave single points on the coarse mesh, with spin only where r²SCAN has moments and with those structures stretched to each one's own lattice, and take r²SCAN's correction for the mesh.", "definitions": "A solution energy is that of putting one guest atom in the crystal, and is positive where that costs energy. The guest comes from hexagonal close-packed Os. A removed host atom joins the host. A relaxation volume is by how much the defect would swell the crystal at a fixed shape (which the bulk modulus also assumes), from the cell's pressure. The strain energy is roughly what that swelling would take off the solution energy, and hasn't been taken off. A route's highest saddle includes the making of any vacancy, and so is its activation energy in equilibrium, along its easiest direction. Routes and sites that aren't listed aren't compared, and may be lower.", "known_errors": "These solution energies haven't been checked against measurements. In metals, solutes' activation energies by vacancies were on average 6% off the measured ones, and their differences 74%. That misses our mark for the differences. In tests, a final mesh 1.6 times as dense moved 9 solution energies by 0.03 eV on average (0.9% of their size, and 0.06 eV at most). Cells of twice the size moved 15 solution energies by 0.05 eV on average (1.4% of their size, and 0.19 eV at most). VASP in our DFT code's place moved 9 solution energies by 0.01 eV on average (0.3% of their size, and 0.03 eV at most).", "host": {"name": "Zr", "structure": "hexagonal close-packed", "space_group": "P6_3/mmc (194)", "r²SCAN lattice constants, Å": [3.245, 3.245, 5.155], "r²SCAN bulk modulus, GPa": 95, "supercell": "96 sites, at least 12.98 Å from their images"}, "sites": {"on the Zr site": {"solution energy, eV": {"r²SCAN": 0.33, "PBEsol": 0.41, "RPBE": 0.33, "optB86b-vdW": 0.3}, "agreement": "r²SCAN, PBEsol, RPBE and optB86b-vdW put it from 0.30 to 0.41 eV, a spread of 33% of r²SCAN's value.", "in r²SCAN": {"guest's nearest atoms' distances, Å": {"Zr": [2.69, 2.69, 2.91, 2.91, 2.91, 2.92, 3.34, 3.35]}, "guest's moment, μB": 0.0, "relaxation volume, Å³": -11.2, "those distances in the perfect crystal, Å": {"Zr": [3.19, 3.19, 3.19, 3.19, 3.19, 3.19, 3.24, 3.24, 3.24, 3.24, 3.24, 3.24]}, "guest's distance from the site, Å": 0.73, "largest move of a host atom, Å": 0.16, "strain energy of the fixed cell, eV": 0.02, "atoms around the guest (x y z from it, Å)": "Zr -1.60 -2.16 0.00; Zr 1.61 -2.16 0.00; Zr -1.56 -0.14 -2.45; Zr 1.57 -0.14 -2.44; Zr -1.56 -0.14 2.45; Zr 1.57 -0.14 2.45; Zr -3.25 0.76 0.00; Zr 3.27 0.76 0.00"}}}, "compared": {"each route's highest saddle over the guest on its lowest site, eV": {"by vacancies": {"r²SCAN": 3.12, "PBEsol": 2.99, "RPBE": 2.78, "optB86b-vdW": 2.94}}}, "run_times": ["r²SCAN relaxation of the perfect supercell, in our DFT code (96 atoms): 91 s on 16 vCPUs (AMD EPYC).", "r²SCAN single points at the full cutoff, on the fine mesh with a search for lower electronic states, and on the coarse mesh, in our DFT code, 2 runs (96 atoms): 52 to 57 s each on one H100.", "single points in PBEsol, RPBE, optB86b-vdW, in our DFT code, 2 runs (96 atoms): 13 to 16 s each on one H100.", "relaxations of a reference crystal or molecule in each functional, in our DFT code, 4 runs (2 atoms): 12 to 30 s each on 8 vCPUs (AMD EPYC, Intel Xeon).", "a search for single sites' forms with the learned potential PET-MAD-S 1.6, which only proposes structures (96 atoms): 91 s on 4 vCPUs (AMD EPYC).", "r²SCAN relaxations of one site, in our DFT code (96 atoms): 512 s on 8 vCPUs (AMD EPYC 9755)."]}